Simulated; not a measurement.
{"material": "amorphous Zn₅₃Si₂₀Sn₁₉Ga₈ oxide", "family": "amorphous oxide semiconductors", "design": {"base": "Zn", "second": "Sn", "second_percent": 19, "third": "Si", "third_percent": 20, "fourth": "Ga", "fourth_percent": 8}, "nominal_atomic_percent": {"Ga": 3.29, "O": 58.85, "Si": 8.23, "Sn": 7.82, "Zn": 21.81}, "method": "One cell of this glass, which learned potentials quenched from the melt and DFT then relaxed. One cell's values scatter about the glass's. Springs kept the hot anions from pairing. So fast a quench leaves more disorder than a real glass has, and the composition may really crystallise or unmix. VASP then calculated the cells in r²SCAN+rVV10 at one k-point, without spin. A cell counts as relaxed if no force is over 0.15 eV/Å. A learned potential proposes how the ions follow a strain or a field, and directions in which it slides are pinned. That can leave one cell's modulus a fifth too high. The moduli are Voigt's averages, an upper bound. Neighbours are counted within 1.32 times the cation's usual distance to its three nearest anions, and their means are over the cations. The mean bond length averages each kind of bond's median. The formation energy is from the elements' crystals and molecules, whose runs had their own cutoff and k-meshes, with no correction. The electrons' responses are plain r²SCAN's. ε∞ is from our DFT code, by perturbation theory on a 3×3×3 mesh, with the cells as VASP had relaxed them. The ions' part of κ is VASP's, with Born charges from a finite field at one k-point. The spectrum is VASP's, of independent electrons on a 3×3×3 mesh, with the empty bands raised by HSE06's shift. Tauc's line is fitted where α is 30,000 to 200,000 per cm, and no gap is given where it ends well below the cells' lowest transitions. The index is at 633 nm, from our DFT code's ε∞, with that spectrum's dispersion.", "check_against_measurements": {"summary": "Against measurements on dense films and bulk glasses of oxides and oxynitrides, this method's mean error, and its root-mean-square error in a change, were: density 1% low and 5% (45 cases); Young's modulus 18% low and 21% (29 cases); index 1% high and 3% (34 cases); dielectric constant κ 3% low and 37% (76 cases); Tauc gap 13% low and 23% (31 cases, and 1 with no value). Over amorphous materials of all sorts, they were 1% high and 2% for 50 bond lengths, and 1% high and 13% for 53 coordination numbers. No formation energy or thermal conductivity was compared. Those cases had ε∞ from VASP's finite field at one k-point, so the index and κ with our DFT code's ε∞ haven't been compared with measurements.", "properties": {"density": {"bar": "met", "least_change_taken_as_resolved": "12%"}, "Young's modulus": {"bar": "missed, with an error in a change of 21% (23% among films), against a bar of 11% and 64% for predicting no change", "least_change_taken_as_resolved": "26%"}, "refractive index": {"bar": "missed, with an error in a change of 4.1% among films, against a bar of 3.5% and 19% for predicting no change", "least_change_taken_as_resolved": "7%"}, "dielectric constant κ": {"bar": "missed, with an error in a change of 37% (45% among films), against a bar of 15% and 90% for predicting no change", "least_change_taken_as_resolved": "57%"}, "mean bond length": {"bar": "missed, with an error in a change of 2.7% among films, against a bar of 2% and 22% for predicting no change", "least_change_taken_as_resolved": "4%"}, "mean coordination number": {"bar": "missed, with an error in a change of 13% (15% among films), against a bar of 10% and 69% for predicting no change", "least_change_taken_as_resolved": "17%"}}}, "atoms_in_the_cell": {"Ga": 4, "O": 60, "Si": 8, "Sn": 8, "Zn": 22}, "density_g_per_cm3": 4.992, "youngs_modulus_gpa": 87.784, "mean_coordination": 4.5, "mean_bond_length_angstrom": 1.93, "formation_energy_ev_per_atom": -1.979, "static_dielectric_constant": 11.434, "refractive_index": 1.911, "bulk_modulus_gpa": 80.01, "shear_modulus_gpa": 33.324, "electronic_dielectric_constant": 3.522, "hse06_gap_between_levels_at_gamma_ev": 2.455, "failures": [], "structure_from_the_learned_potential": {"cubic_cell_side_angstrom": 10.89, "positions_angstrom": {"Ga": [[0.155, 5.858, 4.596], [1.981, 1.62, 0.584], [2.342, 3.406, 8.724], [5.407, 6.078, 3.663]], "O": [[3.741, 4.264, 9.852], [7.901, 7.53, 8.189], [5.716, 2.189, 3.855], [7.728, 8.822, 0.831], [1.323, 2.266, 9.938], [8.136, 8.751, 3.521], [1.889, 6.196, 4.929], [7.861, 6.958, 5.465], [5.32, 4.213, 1.094], [7.795, 5.087, 0.077], [8.118, 0.239, 8.333], [5.99, 5.552, 8.189], [4.826, 9.308, 1.214], [9.712, 4.856, 3.748], [4.557, 7.721, 7.943], [6.389, 1.144, 1.433], [0.565, 7.853, 7.361], [3.563, 2.049, 8.411], [2.23, 7.253, 10.007], [8.039, 0.864, 4.81], [5.988, 0.981, 7.178], [6.618, 4.654, 4.12], [10.5, 9.743, 1.216], [10.009, 6.94, 10.02], [0.774, 1.18, 1.82], [5.192, 3.434, 6.184], [2.429, 9.082, 1.979], [2.895, 5.188, 7.576], [10.549, 5.218, 6.314], [3.638, 0.303, 2.855], [5.798, 0.074, 9.683], [4.141, 4.393, 4.017], [7.995, 3.22, 1.943], [1.221, 2.998, 7.185], [9.75, 1.097, 10.828], [0.86, 4.799, 9.199], [6.782, 2.517, 9.25], [3.316, 2.723, 1.199], [9.266, 0.694, 2.566], [3.082, 0.168, 0.28], [8.122, 3.794, 6.497], [2.558, 1.217, 5.694], [2.915, 9.978, 8.295], [9.696, 2.569, 8.56], [4.024, 7.001, 2.879], [9.15, 6.927, 1.881], [1.034, 7.065, 1.632], [10.395, 9.544, 9.224], [4.705, 6.821, 10.786], [10.744, 1.924, 5.458], [5.95, 9.178, 6.262], [0.509, 0.38, 7.395], [9.008, 9.343, 5.993], [4.962, 6.605, 5.41], [10.603, 4.423, 0.776], [2.832, 9.164, 5.405], [0.546, 10.039, 4.196], [2.663, 5.258, 1.036], [6.65, 6.814, 2.399], [10.318, 7.59, 4.515]], "Si": [[8.818, 8.163, 4.896], [7.867, 7.888, 2.158], [3.769, 4.168, 0.601], [5.439, 3.609, 4.596], [3.552, 10.18, 1.585], [1.168, 1.528, 6.451], [6.674, 0.972, 8.658], [10.302, 0.456, 1.346]], "Sn": [[10.022, 3.361, 6.762], [0.718, 6.019, 10.828], [7.542, 1.576, 3.037], [6.277, 7.3, 6.929], [9.017, 4.927, 1.829], [3.11, 7.306, 1.146], [10.017, 0.579, 8.876], [4.093, 6.128, 8.968]], "Zn": [[6.831, 3.037, 0.262], [0.516, 8.729, 2.605], [9.894, 0.279, 4.531], [1.035, 5.968, 7.548], [1.52, 8.856, 8.815], [9.585, 8.643, 10.832], [6.165, 5.957, 0.679], [3.431, 5.163, 5.718], [4.669, 1.826, 2.241], [4.086, 9.36, 6.943], [2.42, 10.744, 4.273], [0.885, 8.819, 5.73], [10.564, 3.274, 10.136], [9.576, 8.382, 7.788], [8.211, 6.269, 9.53], [3.236, 7.605, 4.486], [8.241, 5.085, 5.089], [4.249, 1.746, 6.691], [6.521, 3.746, 7.682], [6.349, 10.197, 0.48], [7.202, 10.611, 6.141], [3.827, 0.358, 9.33]]}}, "structure_relaxed_by_dft": {"cubic_cell_side_angstrom": 10.861, "positions_angstrom": {"Ga": [[0.165, 5.848, 4.576], [1.94, 1.61, 0.572], [2.321, 3.409, 8.701], [5.391, 6.049, 3.645]], "O": [[3.731, 4.25, 9.838], [7.873, 7.542, 8.18], [5.692, 2.158, 3.856], [7.7, 8.79, 0.811], [1.268, 2.214, 9.878], [8.108, 8.741, 3.504], [1.899, 6.182, 4.938], [7.849, 6.949, 5.452], [5.303, 4.183, 1.119], [7.784, 5.049, 0.067], [8.121, 0.233, 8.308], [5.999, 5.539, 8.186], [4.768, 9.24, 1.176], [9.7, 4.827, 3.736], [4.537, 7.703, 7.916], [6.361, 1.111, 1.433], [0.569, 7.847, 7.341], [3.556, 2.057, 8.397], [2.228, 7.251, 9.984], [8.025, 0.901, 4.825], [5.982, 0.987, 7.158], [6.611, 4.623, 4.106], [10.463, 9.695, 1.227], [9.981, 6.906, 9.977], [0.756, 1.167, 1.837], [5.168, 3.438, 6.176], [2.399, 9.064, 2.0], [2.894, 5.165, 7.563], [10.517, 5.225, 6.306], [3.646, 0.304, 2.839], [5.784, 0.05, 9.646], [4.128, 4.367, 3.992], [7.971, 3.199, 1.946], [1.218, 3.0, 7.152], [9.703, 1.087, 10.81], [0.866, 4.784, 9.181], [6.772, 2.497, 9.236], [3.274, 2.715, 1.193], [9.217, 0.66, 2.569], [3.048, 0.156, 0.267], [8.097, 3.787, 6.483], [2.568, 1.232, 5.659], [2.899, 9.973, 8.269], [9.654, 2.574, 8.53], [4.005, 6.975, 2.872], [9.131, 6.903, 1.874], [1.028, 7.044, 1.639], [10.408, 9.533, 9.214], [4.705, 6.79, 10.755], [10.727, 1.951, 5.405], [5.945, 9.166, 6.245], [0.489, 0.382, 7.332], [9.0, 9.332, 5.974], [4.961, 6.578, 5.4], [10.585, 4.404, 0.784], [2.844, 9.158, 5.386], [0.547, 10.029, 4.204], [2.653, 5.26, 1.039], [6.636, 6.79, 2.391], [10.3, 7.582, 4.473]], "Si": [[8.805, 8.154, 4.874], [7.849, 7.868, 2.146], [3.751, 4.159, 0.615], [5.425, 3.587, 4.585], [3.52, 10.15, 1.578], [1.168, 1.536, 6.404], [6.674, 0.955, 8.637], [10.259, 0.437, 1.353]], "Sn": [[9.999, 3.362, 6.736], [0.723, 6.006, 10.808], [7.512, 1.563, 3.034], [6.267, 7.292, 6.912], [8.994, 4.902, 1.829], [3.116, 7.315, 1.137], [10.022, 0.594, 8.86], [4.099, 6.106, 8.944]], "Zn": [[6.821, 3.014, 0.26], [0.488, 8.683, 2.636], [9.873, 0.3, 4.525], [1.047, 5.975, 7.522], [1.515, 8.849, 8.814], [9.566, 8.609, 10.793], [6.162, 5.926, 0.674], [3.42, 5.126, 5.703], [4.648, 1.842, 2.228], [4.085, 9.355, 6.931], [2.415, 10.726, 4.244], [0.906, 8.837, 5.741], [10.503, 3.281, 10.109], [9.558, 8.375, 7.774], [8.177, 6.238, 9.486], [3.245, 7.59, 4.492], [8.228, 5.078, 5.072], [4.239, 1.732, 6.673], [6.51, 3.723, 7.67], [6.316, 10.136, 0.464], [7.205, 10.587, 6.127], [3.82, 0.373, 9.308]]}}, "run_times": ["r²SCAN response to a field in our DFT code, 4 runs (100 to 102 atoms): 27 to 32 s each on one H100."]}